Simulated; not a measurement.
{"formula": "Y2Ru5GeSi2", "space_group": "P4/mbm", "property": "electric field gradients and quadrupole couplings", "method": {"name": "r²SCAN", "program": "dft", "known_error": "In our tests on 74 crystals, 83 quadrupole couplings of various elements lay typically 10% from the measured ones, and within 25% four times in five, though small ones can be far off."}, "notes": ["The gradients are for atoms at rest. Vzz is the tensor's principal value of largest size. A coupling is the size of eQVzz/h, for the isotope's tabulated quadrupole moment Q (Stone, IAEA, INDC(NDS)-0833, 2021). A site's number counts its element's sites in the structure's order."], "caution": "Some of these results are doubtful; see the notes after them.", "values": {"sites": {"Y": {"Vzz_1e21_V_per_m2": -9.57, "asymmetry": 0.95}, "Ru1": {"Vzz_1e21_V_per_m2": 5.6, "asymmetry": 0.49, "isotope": "101Ru", "quadrupole_coupling_size_MHz": 62.3, "highest_NQR_line_MHz": 17.9}, "Ru2": {"Vzz_1e21_V_per_m2": -4.3, "asymmetry": 0.26, "isotope": "101Ru", "quadrupole_coupling_size_MHz": 47.8, "highest_NQR_line_MHz": 14.2}, "Ge": {"Vzz_1e21_V_per_m2": 8.5, "asymmetry": 0.0, "Vzz_axis": "along c", "isotope": "73Ge", "quadrupole_coupling_size_MHz": 40.3, "highest_NQR_line_MHz": 6.71}, "Si": {"Vzz_1e21_V_per_m2": -0.6, "asymmetry": 0.28}}}, "structure": {"cell": {"a": 9.931, "c": 3.181}, "sites": [["Y", "4g", 0.1732, 0.6732, 0], ["Ru", "2c", 0, 0.5, 0.5], ["Ru", "8j", 0.0667, 0.2053, 0.5], ["Ge", "2a", 0, 0, 0], ["Si", "4g", 0.3727, 0.8727, 0]], "relaxed_in": "r²SCAN", "starting_structure": "a calculated one from the Alexandria database"}, "ground_state": {"method": "r²SCAN", "program": "dft", "energy_above_hull_meV_per_atom": 55, "magnetic_order": "none"}, "notes_on_the_results": {"notes": ["By Löwdin's projections, Ge's p orbital along the axis of Vzz holds 0.82 electrons, and the two across it 1.01 each on average. These counts move charge from anions to cations, so they compare only between sites with like neighbours, and to about 0.03 electron. In our tests an imbalance of under 0.2 electron followed the gradient poorly.", "At Y, Ru1, Ru2 and Si, a coarser mesh of k-points may change the gradient by up to a quarter, or by 0.04 × 10²¹ V/m² where it is small.", "Where the asymmetry is near 1, Vzz's sign and axis say little."]}, "run_times": {"this_property": ["r²SCAN single point with electric field gradients, 2 runs (20 atoms): 21 s (288 k-points) and 29 s (600 k-points) on 16 vCPUs (Intel Xeon).", "r²SCAN single point (20 atoms, 288 k-points): 24 s on 16 vCPUs (Intel Xeon).", "Together these used 20 vCPU-minutes."]}}